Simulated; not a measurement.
{"formula": "Ga2O3", "space_group": "C2/m", "property": "a dopant's or impurity's charge states, levels and formation energy", "of": {"defect": "Si on Ga's site", "site": ["Ga", "4i", 0.0905, 0, 0.2948]}, "series": ["Guests on Ga's site in Ga2O3 (C2/m)", "Si on Ga's site in different crystals"], "results": {"r²SCAN": {"method": {"name": "r²SCAN supercell at one k-point, searched from several starting structures in PBEsol, corrected for its size, and set against HSE06's band edges, with the energies of the states that are stable or nearly so from a larger supercell of 160 atoms", "program": "VASP 6.6.1 for the supercells and the alignment of the band edges, and our DFT code for the host's permittivities, gap in HSE06 and competing phases, with our own scripts for the search, the relaxations and the size correction", "known_error": "As it's run here, 16 levels of single donors were 0.12 eV from measured ones on average, or 39% of their mean depth. It gave no value for 4 more, which may be the harder ones. The tests of the method as it's run here weren't blind: the calculation, and our rules for which values count, were refined after results on those cases had been seen, though nothing was fitted to them. With earlier builds and no larger supercell, a blind test missed our pass mark on 20 donors, whose depths were 0.15 eV from measured ones on average (75% of the mean depth). Formation energies were checked only for 8 interstitial 3d metals in Si, and were 0.43 eV (16%) from measured ones on average, and mostly too low.", "formation_energies": "They are VASP's, all raised by 0.06 eV, which is our DFT code's difference from it on single points at a charge of +1, each with its own elements. That is because VASP's PAW files here are lighter."}, "values": {"host_band_gap_in_HSE06_eV": 4.2, "stable_charges": [1, 0], "transition_levels": [{"charges": "+1/0", "rests_on": "a hydrogen-like model with r²SCAN's band mass", "above_valence_band_eV": 4.17, "below_conduction_band_eV": 0.03, "kind": "shallow donor"}], "formation_energy_with_fermi_level_at_valence_band_top_eV": {"+1": -3.21, "0": 0.95}, "formation_energy_with_fermi_level_in_mid_gap_eV": -1.11, "growth_for_these_energies": {"favours_the_defect": "most", "chemical_potentials_from_elements_at_0_K_eV": {"Si": -2.33, "Ga": -0.17}, "in_equilibrium_with": ["solid GaO from our own calculations", "solid SiO₂ from the Materials Project"]}}, "bader_charges": {"method": "Bader's partition of r²SCAN's density in our DFT code, on VASP's structures and spins, in units of e. They are usually much smaller than formal charges.", "by_the_cell's_charge": {"+1": {"guest": 3.31, "atom_that_it_replaces": 1.95, "nearest_neighbours": [{"element": "O", "count": 4, "mean_charge": -1.52, "in_the_perfect_crystal": -1.33}]}}}, "second_code": {"method": "Our DFT code repeated the stable states in r²SCAN as single points on VASP's structures and spins, with its own PAW files and its own energies of the elements. It then searched each for a lower electronic state, with the spin free and the atoms held. The structures, the band edges, any change in a larger supercell and any hydrogen-like estimate are taken from the first calculation, so those aren't checked.", "formation_energy_from_the_elements_in_mid_gap": {"VASP_eV": -3.33, "dft_eV": -3.27, "difference_as_percent": 1.7}, "search_by_charge": {"+1": "It found no state more than 0.05 eV lower."}}}, "HSE06": {"method": {"name": "HSE06 supercell at one k-point, with the atoms relaxed from where r²SCAN left them after a search in PBEsol, and corrected for its size, with r²SCAN's changes of energy in a larger supercell of 160 atoms", "program": "Our DFT code, after the semilocal runs in VASP 6.6.1, with our own scripts for the search, the relaxations and the size correction", "known_error": "As it's run here, 19 levels of single donors were 0.10 eV from measured ones on average, or 32% of their mean depth. It gave no value for 1 more, which may be the harder ones. The tests of the method as it's run here weren't blind: the calculation, and our rules for which values count, were refined after results on those cases had been seen, though nothing was fitted to them. With an earlier build of VASP, no larger supercell and the atoms held, a blind test missed our pass mark on 20 donors, whose depths were 0.13 eV from measured ones on average (59% of the mean depth)."}, "values": {"host_band_gap_eV": 4.21, "stable_charges": [1, 0], "transition_levels": [{"charges": "+1/0", "rests_on": "a hydrogen-like model with r²SCAN's band mass", "above_valence_band_eV": 4.17, "below_conduction_band_eV": 0.03, "kind": "shallow donor"}]}}, "DD-RSH-CAM": {"method": {"name": "DD-RSH-CAM supercell at one k-point, with the atoms relaxed from where r²SCAN left them after a search in PBEsol, and corrected for its size, with r²SCAN's changes of energy in a larger supercell of 160 atoms", "program": "Our DFT code, after the semilocal runs in VASP 6.6.1, with our own scripts for the search, the relaxations and the size correction", "known_error": "As it's run here, 20 levels of single donors were 0.15 eV from measured ones on average, or 50% of their mean depth, and mostly too deep. The tests of the method as it's run here weren't blind: the calculation, and our rules for which values count, were refined after results on those cases had been seen, though nothing was fitted to them. With an earlier build of VASP, no larger supercell and the atoms held, a blind test missed our pass mark on 17 donors, whose depths were 0.19 eV from measured ones on average (79% of the mean depth)."}, "values": {"host_band_gap_eV": 5.72, "stable_charges": [1, 0], "transition_levels": [{"charges": "+1/0", "rests_on": "a hydrogen-like model with r²SCAN's band mass", "above_valence_band_eV": 5.69, "below_conduction_band_eV": 0.03, "kind": "shallow donor"}]}}}, "agreement": "The functionals r²SCAN, HSE06 and DD-RSH-CAM agree that this defect can turn positive (a donor level), and that it is stable at a charge of +1 and 0. A level counts here however deep it is, and needn't dope the crystal. The one level that can be compared is (+1/0): r²SCAN, HSE06 and DD-RSH-CAM make it shallow by the same hydrogen-like model, and differ by under 1% of the gap. These results aren't independent: the hybrids start from r²SCAN's structures and spins, or from each other's, and try no other charge, and r²SCAN takes HSE06's band edges.", "formation_energy_from_the_elements_in_mid_gap": {"about": "The guest comes from its element at 0 K, and any atom that it replaces returns to its own, so no compound limits their chemical potentials. The Fermi level is in the middle of HSE06's gap, and each method has its own lowest charge there. The elements have r²SCAN's structures and magnetic orders in each method, but for weak moments and moves worth under 0.05 eV, and any change that r²SCAN found in a larger supercell is added in each. Unless it's noted otherwise, the r²SCAN and rev-vdW-DF2 values are VASP's, shifted by our DFT code's difference from it on single points in r²SCAN. The HSE06 value comes from the same code and supercells as its levels, with no dispersion forces. The rev-vdW-DF2 value comes from single points in VASP on r²SCAN's structures and spins, at each charge within 0.5 eV of the lowest in r²SCAN. HSE06's and rev-vdW-DF2's formation energies haven't been checked against measurements.", "r²SCAN": {"program": "VASP, shifted towards our DFT code", "charge": 1, "energy_eV": -3.27}, "HSE06": {"program": "our DFT code", "charge": 1, "energy_eV": -3.32, "by_charge_with_fermi_level_at_valence_band_top_eV": {"+1": -5.42}}, "rev-vdW-DF2": {"program": "VASP, shifted towards our DFT code", "charge": 1, "energy_eV": -3.23}, "agreement": {"on_the_sign": "they agree", "spread_eV": 0.09, "spread_as_percent_of_the_mean_size": 3}}, "explaining_quantities": {"about": "These are for the first supercell, and the charges that came out stable, except those whose energy is only an estimate. Each functional relaxes from the last one's structure, and stops once it's predicted to gain under 8 meV more (16 in r²SCAN, after its first step), so distances may be a few hundredths of an Å off its own minimum, or still the last one's. One k-point can split bonds that should be equal, by as much as 6% for a soft centre in a narrow gap, and so a splitting of that size doesn't show a real distortion. A guest's move off its site may be false too. Orbitals are Kohn–Sham ones at the supercell's one k-point, which misses the band edges, and count from that functional's own valence-band top with no correction for the cell's charge, so they aren't transition levels. The nearest atoms needn't all be bonded.", "host_band_edges_on_r²SCAN's_structure_with_the_mean_potentials_aligned": {"r²SCAN": {"valence_band_top_eV": 0.0, "conduction_band_bottom_eV": 3.0}, "HSE06": {"valence_band_top_eV": -0.86, "conduction_band_bottom_eV": 3.34}}, "host_static_permittivity_in_r²SCAN_principal_values": [10.1, 10.5, 12.4], "r²SCAN": {"moments_and_shares": "within VASP's atomic spheres", "nearest_atoms_of_the_replaced_atom_Å": {"O": [1.84, 1.84, 1.84, 1.87]}, "by_charge": {"+1": {"nearest_atoms_Å": {"O": [1.65, 1.65, 1.65, 1.67]}, "guest_off_its_site_Å": 0.02, "largest_move_of_a_host_atom_Å": 0.23, "the_cell's_moment_μB": 0, "highest_filled_orbital": {"eV": -0.06, "percent_on_the_guest": 0}, "lowest_empty_orbital": {"eV": 3.79, "percent_on_the_guest": 1}}}}, "HSE06": {"moments_and_shares": "Hirshfeld's and Voronoi's, in our DFT code", "nearest_atoms_of_the_replaced_atom_Å": {"O": [1.83, 1.84, 1.84, 1.87]}, "by_charge": {"+1": {"nearest_atoms_Å": {"O": [1.64, 1.65, 1.65, 1.66]}, "guest_off_its_site_Å": 0.02, "largest_move_of_a_host_atom_Å": 0.23, "the_cell's_moment_μB": 0, "highest_filled_orbital": {"eV": -0.07, "percent_on_the_guest": 0}, "lowest_empty_orbital": {"eV": 5.02, "percent_on_the_guest": 1}}}}, "DD-RSH-CAM": {"moments_and_shares": "Hirshfeld's and Voronoi's, in our DFT code", "nearest_atoms_of_the_replaced_atom_Å": {"O": [1.83, 1.83, 1.83, 1.87]}, "by_charge": {"+1": {"nearest_atoms_Å": {"O": [1.64, 1.64, 1.64, 1.65]}, "guest_off_its_site_Å": 0.01, "largest_move_of_a_host_atom_Å": 0.23, "the_cell's_moment_μB": 0, "highest_filled_orbital": {"eV": -0.07, "percent_on_the_guest": 0}, "lowest_empty_orbital": {"eV": 6.57, "percent_on_the_guest": 1}}}}}, "structure": {"host": {"relaxed_in": "r²SCAN", "relaxed_by": "our DFT code", "cell": {"a": 12.256, "b": 3.04, "c": 5.809, "beta": 103.81}, "sites": [["Ga", "4i", 0.0905, 0, 0.2948], ["Ga", "4i", 0.3413, 0, 0.1856], ["O", "4i", 0.1642, 0, 0.6091], ["O", "4i", 0.1733, 0, 0.0635], ["O", "4i", 0.4963, 0, 0.7562]], "starting_structure": "a measured one from the Crystallography Open Database"}, "defect_in_r²SCAN": {"supercell_vectors_Å": [[7.517, 1.52, -5.638], [-6.128, 7.599, -0.002], [4.74, 7.599, 5.643]], "the_16_nearest_atoms_from_the_guest_by_charge_Å": {"+1": [["O", 0.43, 0.0, 1.59], ["O", -0.89, -1.36, -0.27], ["O", -0.89, 1.37, -0.27], ["O", 1.23, 0.0, -1.13], ["Ga", 0.02, -3.01, -0.02], ["Ga", 0.03, 3.01, -0.01], ["Ga", 0.12, -1.53, 2.91], ["Ga", 0.12, 1.53, 2.92], ["O", -3.26, 0.0, 0.53], ["Ga", 3.25, 0.0, -0.59], ["O", 2.89, 1.52, 0.54], ["O", 2.9, -1.54, 0.54], ["Ga", -2.9, 1.51, -0.64], ["Ga", -2.91, -1.5, -0.64], ["O", -2.72, 0.0, -2.03], ["O", -0.4, -1.52, -3.02]]}}}, "notes": {"on all the methods": ["Charges from +1 to −1 were calculated, in a supercell of 80 atoms whose images lie 9.5 Å apart. There, at one mean-value k-point, away from Γ, VASP relaxed 34 defect structures with PBEsol, and then, with r²SCAN, the best at each charge that the defect held. A relaxation stops, often at its first step in the second functional, once it is predicted to gain under 4 meV more in the first or 8 meV in the second (16 after its first step), and that gain is counted. One that runs out of steps may have up to 50 meV left. The size correction (after Kumagai and Oba) uses a static permittivity of 10.1 to 12.5 by axis. Of the structures in PBEsol, 4 began from random distortions on the reported site, at a charge of +1. Where PBEsol left other forms near the best there, the lowest few were relaxed in r²SCAN too. Last, one in PBEsol began from the best structure of a nearby charge. That stage found no clearly lower state that is counted. Each of two sites of Ga had its own search through the charges. The numbers here are for the site Ga1, on which the defect costs least in r²SCAN, to within 0.05 eV, at a charge of +1.", "At a charge of −1 the extra electrons spread widely from each of the search's usual starting structures that settled in PBEsol, whose conduction band lies too low. So four distorted starting structures were relaxed again at a k-point where that band lies 1.19 eV higher. The lowest structure that kept those electrons localised was relaxed in r²SCAN at the usual k-point, and kept them there too.", "The levels on the other site are only for information, and are from r²SCAN's energies in the first supercell, counted from HSE06's valence-band top. On Ga2 it costs 0.87 eV more in mid-gap, and has (+1/0) shallow, about 0.03 eV from the conduction-band bottom by a hydrogen-like model.", "Only the nearest neighbours are listed, so longer bonds may be left out.", "An element's sites are numbered in the order in which the structure lists them.", "Every value leaves out spin–orbit coupling, which in r²SCAN hardly changes the host's gap.", "The host was relaxed with its symmetry kept. On a coarser k-mesh that both codes took, VASP's gap with the supercell's PAW files differs from our DFT code's in HSE06 by −0.022 eV (−0.5%), and in DD-RSH-CAM by −0.020 eV (−0.4%).", "DD-RSH-CAM's share of exact exchange comes from the electronic permittivity in r²SCAN, and wasn't made self-consistent. Fitted to the screening in the random-phase approximation on r²SCAN's bands, its inverse range is 1.48 Å⁻¹.", "The search can still miss a lower structure. In 91 settled defects of a random sample, twelve further random starting structures at each charge that they held lowered the least energy at some Fermi level by over 0.1 eV in 11, in r²SCAN's first supercell. The median of those falls was 0.4 eV (17% of the gap), and the largest 1.9 eV. Counting unstable charges too, 27 of 424 states fell by over 0.1 eV. This record's values include no such further random structures.", "To scale any error here, 0.1 eV is 2.4% of this crystal's gap in HSE06. The tests and other runs of ours that the methods' notes cite mostly used earlier builds of the programs."], "on r²SCAN": ["Aligned by the mean electrostatic potential, HSE06's valence-band top lies 0.86 eV below r²SCAN's, and its conduction-band bottom 0.34 eV above r²SCAN's, whose gap is 3.00 eV with the supercell's settings. Unless it is said below, a deep level stays put while those edges move, so its depth changes by that edge's shift.", "With r²SCAN, VASP also relaxed the states that are stable or nearly so in a larger supercell, of 160 atoms whose images lie 12.2 Å apart, and corrected them likewise. That changed their energies by −0.01 eV at +1. The results include those changes, while the structures are the first cell's. Any other charge takes the change of the nearest one that was repeated. Counting from the valence-band top, the first cell alone gave (+1/0) shallow, about 0.03 eV from the conduction-band bottom by a hydrogen-like model.", "The level (+1/0) is shallow: no deeper state of its electron was found by a search that began in PBEsol, and a hydrogen-like model with a calculated band mass of 0.26 free-electron masses binds it by roughly 0.03 eV.", "At a charge of +1, it has 4 O at 1.65 Å, where Ga had 4 O at 1.83 to 1.87 Å.", "With the Fermi level at the valence-band top, the formation energy is 8.64 eV at a charge of −1. By these runs that charge is never stable, and in a larger cell the defect may not keep it.", "O₂ is taken as no richer than at 1000 K and 1 bar, and all else is at 0 K. With the Fermi level less than 3.21 eV above the valence-band top its energy is below zero, so it would form until it had pushed the Fermi level back.", "HSE06 often makes so wide a gap too narrow, by a few tenths of an eV or, in the widest, by over 2 eV, so levels may lie further from one edge or both than is given, and one just inside the true gap may be missed. The edges' error also passes into the formation energies of charged states, and of those with a shallow or localised carrier.", "The chemical potentials rest on energies at 0 K in r²SCAN, by our DFT code, of the elements, the host and any competing phases, each relaxed within its symmetry and searched for lower magnetic states in small cells. Those phases were picked from lists of known and predicted crystals by earlier calculations and learned potentials' estimates, so one may have been missed. Unmeasured cells that seem to be only the host with a little of the guest weren't counted.", "The potentials depend on a compound of which our lists have no measured structure. If it isn't really so stable, the defect would usually cost less."], "on HSE06": ["Our DFT code then relaxed the perfect cell and three of the defect's structures in HSE06, on the same lattice. The perfect cell's atoms moved by up to 0.02 Å, which gained 0.03 eV, and the defect's structures were given the same moves beforehand. The valence-band top and the gap of 4.21 eV are HSE06's by our DFT code for the crystal's own cell, whose atoms were relaxed likewise, but on a k-mesh and with its symmetry kept. That widened the gap by 0.01 eV.", "At each structure's end our DFT code searched for a lower electronic state, with the net spin free. The atoms were held in that search, so it can miss a state that is lower only once they have moved. For the states that count it found none more than 0.03 eV lower.", "With r²SCAN, VASP also relaxed the states that are stable or nearly so in a larger supercell, of 160 atoms whose images lie 12.2 Å apart, and corrected them likewise. That changed their energies by −0.01 eV at +1. HSE06 wasn't run in that cell, and its energies at those charges are given the same changes. Any other charge takes the change of the nearest one that was repeated.", "As the Fermi level rises through the gap, the defect's charge goes from +1 to 0. (+1/0) is shallow: no deeper state of its electron was found, and a hydrogen-like model with a calculated band mass of 0.26 free-electron masses binds it by roughly 0.03 eV. No negative state was found to be stable in the gap.", "Counting from the valence-band top, the study from r²SCAN's energies, in HSE06's gap of 4.20 eV on r²SCAN's structure, has (+1/0) shallow, about 0.03 eV from the conduction-band bottom by a hydrogen-like model.", "At a charge of +1, it has 4 O at 1.65 Å, where Ga had 4 O at 1.83 to 1.86 Å.", "In HSE06 some of the charge is in a band at a charge of 0, so that state is left out.", "The defect's own relaxation in HSE06 gained 0.01 eV at +1 and 0.03 eV at −1.", "These further numbers aren't settled. A state at a charge of 0 isn't counted, since some of the charge is in a band. If it is counted, then by HSE06's own states, at +1, 0 and −1, (+1/0) lies 0.53 eV inside the conduction band. The energy of so spread an electron depends on the cell. At its one k-point, the perfect crystal's lowest empty level lies 0.87 eV above the conduction-band bottom, and the electron gains up to 0.16 eV by exchange with itself.", "A shallow level's depth isn't the hybrid's own, since the model takes the mass and permittivity that the study in r²SCAN used. HSE06 often makes so wide a gap too narrow, by a few tenths of an eV or, in the widest, by over 2 eV, so levels may lie further from one edge or both than is given, and one just inside the true gap may be missed."], "on DD-RSH-CAM": ["Our DFT code then relaxed the perfect cell and three of the defect's structures in DD-RSH-CAM, on the same lattice. The perfect cell's atoms moved by up to 0.06 Å, which gained 0.18 eV, and the defect's structures were given the same moves beforehand. The valence-band top and the gap of 5.72 eV are DD-RSH-CAM's by our DFT code for the crystal's own cell, whose atoms were relaxed likewise, but on a k-mesh and with its symmetry kept. That widened the gap by 0.04 eV. DD-RSH-CAM's share of exact exchange falls from 100% at short range to 26% at long range, which is the inverse of the crystal's electronic permittivity, and is half way between at 0.3 Å.", "At each structure's end our DFT code searched for a lower electronic state, with the net spin free. The atoms were held in that search, so it can miss a state that is lower only once they have moved. For the states that count it found none more than 0.03 eV lower.", "With r²SCAN, VASP also relaxed the states that are stable or nearly so in a larger supercell, of 160 atoms whose images lie 12.2 Å apart, and corrected them likewise. That changed their energies by −0.01 eV at +1. DD-RSH-CAM wasn't run in that cell, and its energies at those charges are given the same changes. Any other charge takes the change of the nearest one that was repeated.", "As the Fermi level rises through the gap, the defect's charge goes from +1 to 0. (+1/0) is shallow: no deeper state of its electron was found, and a hydrogen-like model with a calculated band mass of 0.26 free-electron masses binds it by roughly 0.03 eV. No negative state was found to be stable in the gap.", "Counting from the valence-band top, the study from r²SCAN's energies, in HSE06's gap of 4.2 eV, has (+1/0) shallow, about 0.03 eV from the conduction-band bottom by a hydrogen-like model.", "At a charge of +1, it has 4 O at 1.64 Å, where Ga had 4 O at 1.83 to 1.87 Å.", "In DD-RSH-CAM some of the charge is in a band at a charge of 0, so that state is left out.", "The defect's own relaxation in DD-RSH-CAM gained 0.03 eV at +1 and 0.06 eV at −1.", "These further numbers aren't settled. A state at a charge of 0 isn't counted, since some of the charge is in a band. If it is counted, then by DD-RSH-CAM's own states, at +1, 0 and −1, (+1/0) lies 0.20 eV inside the conduction band. The energy of so spread an electron depends on the cell. At its one k-point, the perfect crystal's lowest empty level lies 0.91 eV above the conduction-band bottom, and the electron gains up to 0.50 eV by exchange with itself.", "A shallow level's depth isn't the hybrid's own, since the model takes the mass and permittivity that the study in r²SCAN used. In our tests on oxides of Zn, Cd or main-group metals, DD-RSH-CAM's gap was usually wider than the measured one, in nine of them by 0.7 eV on average. So this gap may be too wide, and levels may lie nearer one edge or both than is given."]}, "run_times": ["HSE06 single point, with a search for lower states, in our DFT code (80 atoms): 228 s on 8 vCPUs (AMD EPYC).", "HSE06 relaxation, with a search for lower states, in our DFT code (80 atoms): 163 s on 8 vCPUs (AMD EPYC).", "HSE06 band edges of the host in our DFT code (10 atoms): 18 s on 16 vCPUs (AMD EPYC).", "HSE06 relaxation of the host's own cell in our DFT code (10 atoms): 97 s on 8 vCPUs (Intel Xeon).", "HSE06 band edges of the host in our DFT code (10 atoms): 29 s on 8 vCPUs (AMD EPYC).", "HSE06 relaxation, with a search for lower states, in our DFT code, 2 runs (80 atoms): 20 to 21 s each on one H200.", "HSE06 relaxation, with a search for lower states, in our DFT code (80 atoms): 15 s on one H100.", "DD-RSH-CAM single point, with a search for lower states, in our DFT code (80 atoms): 378 s on 8 vCPUs (AMD EPYC).", "DD-RSH-CAM relaxation, with a search for lower states, in our DFT code (80 atoms): 300 s on 8 vCPUs (AMD EPYC).", "DD-RSH-CAM band edges of the host in our DFT code (10 atoms): 24 s on 16 vCPUs (AMD EPYC).", "DD-RSH-CAM relaxation of the host's own cell in our DFT code (10 atoms): 240 s on 8 vCPUs (Intel Xeon).", "DD-RSH-CAM band edges of the host in our DFT code (10 atoms): 210 s on 8 vCPUs (Intel Xeon).", "DD-RSH-CAM relaxation, with a search for lower states, in our DFT code, 3 runs (80 atoms): 24 to 28 s each on one H100.", "HSE06 single point of a reference in our DFT code, 2 runs (2 to 4 atoms): 11 to 37 s each on 8 vCPUs (AMD EPYC).", "r²SCAN single point, with a search for lower states, in our DFT code, 2 runs (80 atoms): 33 to 55 s each on 8 vCPUs (AMD EPYC).", "r²SCAN single point of a reference in our DFT code, 2 runs (2 to 4 atoms): 3 to 4 s each on 8 vCPUs (AMD EPYC)."]}